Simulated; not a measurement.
{"material": "Cd(0001) on Si₃N₄(0001) (β-silicon nitride structure)", "family": "metal films on covalent crystals", "design": {"metal": "Cd(0001)", "substrate": "Si3N4(0001)"}, "interface": "Cd(0001) on Si₃N₄(0001) (β-silicon nitride structure)", "metal_structure": "hcp", "model": "A clean film on a clean face, at 0 K. It is strained to a common cell with at least six of its atoms to a layer, and never to a smaller one or a multiple of that, even where the two lattices match, so it usually meets the face at many different sites. The work of adhesion is the work to part them, or twice the metal's surface energy if that is less. The contact angle follows from it by the Young–Dupré equation.", "method": "r²SCAN+rVV10 with PAW at 450 eV, in the DFT code. The learned potential PET-MAD searched for the face's reconstruction and the film's placing, and DFT relaxed the lowest that it found, with the ceramic's lower half held and the film's outer layers rigid. There is no dipole correction. The metal's surface energy is for the film's own strain, by r²SCAN+rVV10, with its own PAW datasets and a smooth cutoff centred on 390 eV. The crystal was strained in the plane as the film is, and its planes' spacing was relaxed. A slab of eight such planes, with one cell in the plane and so no room to reconstruct, was relaxed, and counted from that crystal. With no strain that method gives 0.46 J/m², against 0.46 at 450 eV in the DFT code. Each material's crystal, the ceramic's surface energy and an insulator's band edges were calculated once beforehand, and aren't among this design's timed runs. The crystals and edges are from the DFT code, and a surface energy whose method isn't given above is from the DFT code.", "check_against_measurements": {"summary": "This method failed its check. The work of adhesion was compared with published wetting, mostly read at second hand. Nearly all is of liquid drops, whose works were divided by 0.78, the median ratio of the liquids' measured tensions to the calculated surface energies. On 27 pairs, changes were 0.65 J/m² off, where 0.45 was allowed and predicting none gives 0.61, and the values were 0.7 J/m² too high on average, perhaps because the measured faces were oxidised. Changes of metal on one crystal were 0.44 off, against 0.70, and changes of crystal 0.92, against 0.36. The angle was not scored, and the height and the barrier are unchecked. Only six of the listed crystals were compared, and no film of Sb, Bi or a compound.", "properties": {}}, "caution": "Some of these results are doubtful; see the notes after them.", "work_of_adhesion_J_per_m2": 0.76, "work_to_part_J_per_m2": 0.76, "work_to_part_before_sides_relax_J_per_m2": 1.35, "work_to_part_by_PET_MAD_J_per_m2": 0.52, "given_back_as_sides_relax_J_per_m2": {"film": 0.23, "ceramic": 0.35}, "contact_angle_degrees": 43, "metal_surface_energy_J_per_m2": 0.44, "ceramic_surface_energy_mean_of_both_faces_J_per_m2": 3.14, "first_layer_above_highest_ceramic_atom_angstrom": 2.5, "first_layer_to_nearest_ceramic_atom": {"Cd–Si": {"least_angstrom": 2.58, "mean_angstrom": 3.67, "film_atoms": 7, "film_atoms_near_the_least": 1, "near_means_within_angstrom": 0.35}, "Cd–N": {"least_angstrom": 2.2, "mean_angstrom": 3.41, "film_atoms": 7, "film_atoms_near_the_least": 1, "near_means_within_angstrom": 0.35}}, "in_the_top_angstrom_of_a_cell_of_the_bare_face": "4 N and 3 Si", "area_angstrom2": 50.0, "film_principal_strains": [-0.0331, -0.0331], "angle_as_laid_between_film_shortest_in_plane_bond_and_face_shortest_repeat_degrees": 19.1, "k_mesh": [4, 4, 1], "electron_barrier_with_HSE06_edges_eV": 4.24, "ceramic_HSE06_gap_on_its_mesh_eV": 5.77, "barrier_range_over_the_middle_atoms_eV": 0.66, "barrier_definition": "The bulk's HSE06 conduction edge, lined up on the electrostatic potential at the slab's middle atoms, less the slab's r²SCAN+rVV10 Fermi level. The range is the span of those atoms' line-ups. That span is between single sites of a thin, relaxed slab, and isn't the mean's error. In 173 test designs the innermost atoms alone moved the mean by at most about 0.25 eV.", "bulk_HSE06_and_r2SCAN_edges_seconds_on_16_CPUs": 40, "structure_relaxed_by_PET_MAD": {"cell_angstrom": [[7.595, 0.0, 0.0], [-3.798, 6.578, 0.0], [0.0, 0.0, 30.885]], "elements": ["Si", "Si", "Si", "N", "N", "N", "N", "Si", "Si", "Si", "N", "N", "N", "N", "Si", "Si", "Si", "N", "N", "N", "N", "Si", "Si", "Si", "N", "N", "N", "N", "Si", "Si", "Si", "N", "N", "N", "N", "Si", "Si", "Si", "N", "N", "N", "N", "Cd", "Cd", "Cd", "Cd", "Cd", "Cd", "Cd", "Cd", "Cd", "Cd", "Cd", "Cd", "Cd", "Cd", "Cd", "Cd", "Cd", "Cd", "Cd", "Cd", "Cd", "Cd", "Cd", "Cd", "Cd", "Cd", "Cd", "Cd"], "positions_angstrom": [[-2.221, 4.94, 6.086], [-0.219, 2.885, 6.134], [3.218, 6.413, 6.392], [1.299, 0.071, 6.286], [6.45, 1.471, 6.015], [3.501, 4.756, 5.941], [-0.791, 4.268, 5.5], [5.332, 1.457, 7.413], [3.554, 3.791, 7.425], [2.172, 1.129, 7.339], [1.731, 6.329, 7.454], [-2.39, 4.229, 7.655], [1.021, 2.484, 7.339], [3.681, 2.038, 7.194], [-1.591, 5.059, 8.875], [0.212, 2.671, 8.875], [1.379, 5.426, 8.875], [2.391, 0.204, 8.875], [6.223, 1.969, 8.875], [2.779, 4.405, 8.875], [0.0, 4.385, 8.875], [5.397, 1.505, 10.289], [3.651, 3.842, 10.322], [2.365, 1.173, 10.348], [1.506, 6.334, 10.377], [-2.384, 4.62, 10.376], [1.043, 2.276, 10.314], [3.801, 2.113, 10.262], [-1.544, 5.137, 11.842], [0.238, 2.821, 11.776], [1.682, 5.407, 11.859], [2.026, 0.274, 11.764], [6.196, 2.324, 11.527], [2.824, 4.075, 11.839], [0.122, 4.558, 12.055], [6.043, 1.636, 13.086], [3.812, 3.799, 13.366], [0.573, 0.163, 12.849], [2.517, 6.498, 12.941], [-2.632, 5.121, 13.251], [0.3, 1.848, 13.275], [4.659, 2.335, 13.75], [1.201, 11.437, 16.612], [2.869, 6.743, 16.748], [3.455, 9.596, 16.603], [7.771, 5.822, 16.711], [5.63, 7.765, 16.773], [5.898, 10.659, 15.325], [0.676, 8.604, 15.937], [2.389, 10.523, 19.713], [0.232, 12.37, 19.722], [4.616, 8.674, 19.7], [5.148, 11.457, 19.499], [6.758, 6.805, 19.751], [7.316, 9.588, 18.682], [1.844, 7.735, 19.705], [1.857, 12.077, 22.6], [3.484, 7.378, 22.6], [4.027, 10.197, 22.6], [8.367, 6.439, 22.6], [6.197, 8.318, 22.6], [6.739, 11.137, 22.6], [1.314, 9.258, 22.6], [2.399, 10.511, 25.385], [0.229, 12.39, 25.385], [4.569, 8.631, 25.385], [5.112, 11.45, 25.385], [6.739, 6.752, 25.385], [7.282, 9.571, 25.385], [1.857, 7.692, 25.385]]}, "structure_relaxed_by_DFT": {"cell_angstrom": [[7.595, 0.0, 0.0], [-3.798, 6.578, 0.0], [0.0, 0.0, 30.885]], "elements": ["Si", "Si", "Si", "N", "N", "N", "N", "Si", "Si", "Si", "N", "N", "N", "N", "Si", "Si", "Si", "N", "N", "N", "N", "Si", "Si", "Si", "N", "N", "N", "N", "Si", "Si", "Si", "N", "N", "N", "N", "Si", "Si", "Si", "N", "N", "N", "N", "Cd", "Cd", "Cd", "Cd", "Cd", "Cd", "Cd", "Cd", "Cd", "Cd", "Cd", "Cd", "Cd", "Cd", "Cd", "Cd", "Cd", "Cd", "Cd", "Cd", "Cd", "Cd", "Cd", "Cd", "Cd", "Cd", "Cd", "Cd"], "positions_angstrom": [[-2.221, 4.94, 6.086], [-0.219, 2.885, 6.134], [3.218, 6.413, 6.392], [1.299, 0.071, 6.286], [6.45, 1.471, 6.015], [3.501, 4.756, 5.941], [-0.791, 4.268, 5.5], [5.332, 1.457, 7.413], [3.554, 3.791, 7.425], [2.172, 1.129, 7.339], [1.731, 6.329, 7.454], [-2.39, 4.229, 7.655], [1.021, 2.484, 7.339], [3.681, 2.038, 7.194], [-1.591, 5.059, 8.875], [0.212, 2.671, 8.875], [1.379, 5.426, 8.875], [2.391, 0.204, 8.875], [6.223, 1.969, 8.875], [2.779, 4.405, 8.875], [0.0, 4.385, 8.875], [5.4, 1.51, 10.288], [3.646, 3.844, 10.316], [2.367, 1.174, 10.346], [1.499, 6.339, 10.375], [-2.391, 4.618, 10.37], [1.046, 2.274, 10.313], [3.803, 2.112, 10.269], [-1.547, 5.119, 11.836], [0.249, 2.827, 11.771], [1.681, 5.409, 11.858], [2.036, 0.262, 11.76], [6.205, 2.333, 11.519], [2.819, 4.08, 11.831], [0.124, 4.56, 12.052], [6.055, 1.63, 13.066], [3.791, 3.783, 13.364], [0.588, 0.155, 12.833], [2.524, 6.499, 12.935], [-2.643, 5.108, 13.232], [0.306, 1.841, 13.267], [4.688, 2.333, 13.75], [1.221, 11.431, 16.444], [2.878, 6.725, 16.684], [3.458, 9.568, 16.294], [7.753, 5.795, 16.474], [5.615, 7.754, 16.585], [6.007, 10.637, 15.38], [0.715, 8.548, 15.917], [2.35, 10.512, 19.498], [0.198, 12.37, 19.466], [4.572, 8.66, 19.418], [5.11, 11.444, 19.32], [6.724, 6.782, 19.489], [7.273, 9.595, 18.534], [1.795, 7.735, 19.529], [1.819, 12.062, 22.256], [3.446, 7.364, 22.256], [3.989, 10.183, 22.256], [8.329, 6.424, 22.256], [6.159, 8.303, 22.256], [6.701, 11.122, 22.256], [1.276, 9.243, 22.256], [2.361, 10.496, 25.041], [0.191, 12.375, 25.041], [4.531, 8.617, 25.041], [5.074, 11.436, 25.041], [6.701, 6.737, 25.041], [7.244, 9.556, 25.041], [1.819, 7.677, 25.041]]}, "notes_on_the_results": {"warnings": ["To fit the cell, the film's area is reduced by over 5%. The metal's surface energy is that strained film's. The comparison with measurements used unstrained ones, so it doesn't test this one.", "The work to part, the contact angle and any cap on the work of adhesion are the strained film's too. A thick film or a drop would shed the strain, and its values would need a less strained cell.", "In every placing that PET-MAD tried, some atom left its layer, so this interface is not abrupt."]}, "run_times": ["search of a film's placings with PET-MAD (70 atoms): 102 s on 16 vCPUs (AMD EPYC).", "r²SCAN+rVV10 relaxation of a slab, 5 runs (28 to 70 atoms): 149 to 624 s each on 16 vCPUs (AMD EPYC, Intel Xeon).", "r²SCAN+rVV10 levels of a slab (70 atoms): 109 s on 16 vCPUs (Intel Xeon).", "r²SCAN+rVV10 relaxation of a metal's crystal and slab, 2 runs (2 to 8 atoms): 25 to 35 s each on 16 vCPUs (Intel Xeon)."]}